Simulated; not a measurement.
{"formula": "URu2Si2", "space_group": "I4/mmm", "property": "relaxed structure and ground state", "method": {"name": "r²SCAN+D3", "program": "dft", "in_general": "The crystal is relaxed with density functional theory in a plane-wave PAW code, using r²SCAN+D3, with spin. That is r²SCAN, a meta-GGA functional, with the D3(BJ) correction for dispersion forces. DFT starts from a learned potential's guess (PET-MAD or PET-OMat) where that lies near the starting structure, and from the starting structure too where the guess goes far. A few collinear magnetic orders are tried wherever a moment survives, and the relaxation keeps the starting symmetry unless such an order lowers it. All this is at 0 K, for perfectly ordered crystals, without zero-point energy, spin–orbit coupling or a Hubbard U. D3 adds an attraction between pairs of atoms, whose strength goes by their elements and their numbers of neighbours. It is used with Becke–Johnson damping and without its three-body term. D4 has one, but its pair terms differ too, since they depend on charges and have other fitted numbers. In the binding between layers, chains or molecules, that difference outweighed the triples in about half of 38 crystals that we compared. For some elements the pairs' strength can change abruptly with the number of neighbours, which put steps of up to 75 meV per atom in the energies of their measured crystals as we scaled the cells. Such steps turned up with Cr, Mn, Fe, Co, Ni, Ge, Mo, Tc, Ru, Pd, In, Sn, W, Re, Tl and Pb, though seldom with some of them.", "caveats": ["The moments on uranium are the spins alone, without the orbital moment, which opposes the spin and is usually as large or larger. The real moments on uranium, and their order, may be quite different, and in many such metals they vanish.", "Spin–orbit coupling, which is left out, splits the 5f bands of uranium, and DFT can miss strong correlation in them, so the real states at the Fermi level may be quite different.", "In our tests, r²SCAN's volumes for metals with moments on uranium ran from 4% too small to 7% too large."]}, "notes": ["A partly filled 5f shell has several states in r²SCAN, and a calculation can end in one that is up to 0.1 eV per atom above the lowest, with another gap and another ranking of the magnetic orders. In our tests, r²SCAN's volumes for metals with moments on uranium ran from 4% too small to 7% too large.", "The moments on uranium are the spins alone, without the orbital moment, which opposes the spin and is usually as large or larger. The real moments on uranium, and their order, may be quite different, and in many such metals they vanish.", "Uranium has no stable isotope, so this crystal is radioactive.", "The dispersion term of r²SCAN+D3 can change abruptly with an atom's number of neighbours. As we scaled measured crystals' cells, this put steps of up to 7 meV per atom in the energies of some with Ru. We didn't check this crystal or its elements' references for such a step. One could make its cell and energy wrong."], "caution": "Some of these results are doubtful; see the notes after them.", "structure": {"cell": {"a": 4.146, "c": 9.499}, "sites": [["U", "2a", 0, 0, 0], ["Ru", "4d", 0, 0.5, 0.25], ["Si", "4e", 0, 0, 0.371]], "relaxed_in": "r²SCAN+D3", "starting_structure": "a measured one from the Crystallography Open Database", "before_relaxation": {"space_group": "I4/mmm", "cell": {"a": 4.13, "c": 9.6}, "sites": [["U", "2a", 0, 0, 0], ["Ru", "4d", 0, 0.5, 0.25], ["Si", "4e", 0, 0, 0.371]]}}, "values": {"volume_Å3_per_atom": 16.33, "density_g_per_cm3": 10.1, "formation_energy_eV_per_atom": -0.824, "band_gap_eV": 0.0, "magnetic_order": "ferromagnetic", "net_spin_moment_μB_per_formula_unit": 2.29, "largest_atomic_spin_moment_μB": 2.23}, "measured": ["Measured at an unlisted temperature: a = 4.130 Å and c = 9.600 Å (Burlet et al., Journal of Magnetism and Magnetic Materials 108, 202, 1992; COD 1539916). The relaxed volume is 0.3% smaller. In the measured cell, the relaxed fractional coordinates put every atom within 0.01 Å of its measured place."], "notes_on_the_results": {"notes": ["Relaxed URu₂Si₂: space group I4/mmm, 5 atoms in the primitive cell, 16.33 Å³ per atom, 10.10 g/cm³", "Neighbours: U has 8 Ru at 3.15 Å and 8 Si at 3.18 Å [2 more Si at 3.52 Å]. Ru has 4 Si at 2.37 Å, 4 Ru at 2.93 Å and 4 U at 3.15 Å. Si has 4 Ru at 2.37 Å, 1 Si at 2.45 Å and 4 U at 3.18 Å [1 more U at 3.52 Å].", "Formation energy: −0.824 eV per atom, from α-U (space group Cmcm), hcp Ru (space group P6_3/mmc) and Si (space group Fd-3m).", "Magnetism: undecided, since the lowest states are too close to rank with confidence. One has opposed spins and no net moment, and the results here are for another, which is ferromagnetic, with a net moment of 2.29 μB per formula unit (μ₀M = 0.328 T). The moments within atomic spheres, whose radii are about 0.4 of each atom's shortest bond and so grow with it, are U 2.23, Ru −0.12 μB.", "This is the lowest state found from seven collinear starts. On the structure relaxed from parallel spins, rougher runs with fewer k-points give the states these energies in meV per U, by the share of U–U pairs that are opposed: parallel, 0; half at 4.15 Å and 1/4 at 5.58 Å, +0.7; all at 4.15 Å and half at 5.58 Å, +1.2; 3/4 at 4.15 Å and half at 5.58 Å, +10.1. With each relaxed and with the full k-points, the best other state lies 0.4 meV per U higher. The list leaves out further states, from +13.3 up.", "Band gap (r²SCAN+D3): none, so it is a metal. The density of states at the Fermi level, averaged over about 0.1 eV, is 0.50 per eV per atom. Its spin polarisation is 5%, in favour of the majority spin. Spin–orbit coupling, which is left out, splits the 5f bands of uranium, and DFT can miss strong correlation in them, so the real states at the Fermi level may be quite different."]}, "run_times": {"this_calculation": ["r²SCAN+D3 single point, 10 runs: from 9 s (5 atoms, 400 k-points, light settings) to 37 s (5 atoms, 1,152 k-points, spin-polarised) on 4 vCPUs, summing to 3.2 min.", "r²SCAN+D3 single point, 5 runs (spin-polarised): from 16 s (10 atoms, 256 k-points, light settings) to 63 s (20 atoms, 288 k-points) on 16 vCPUs, summing to 3.1 min.", "r²SCAN+D3 relaxation (5 atoms, 512 k-points, spin-polarised, 6 steps): 67 s on 4 vCPUs (AMD EPYC).", "r²SCAN+D3 relaxation, 2 runs (spin-polarised): 42 s (10 atoms, 240 k-points, 4 steps) and 76 s (20 atoms, 120 k-points, 5 steps) on 16 vCPUs (AMD EPYC).", "r²SCAN+D3 single point with band energies (5 atoms, 1,152 k-points, bands at 284 k-points, spin-polarised): 13 s on 16 vCPUs (AMD EPYC).", "s-dftd3, D3 dispersion energies at several volumes (5 atoms): 1 s on 4 vCPUs (Intel Xeon).", "Together these used 1.7 vCPU-hours."]}}